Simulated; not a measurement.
{"formula": "Ba6MgAl", "space_group": "I4/mmm", "property": "magnetic ground state among collinear orders", "method": {"name": "r²SCAN", "program": "dft", "known_error": "On metals with no moment on V to Ni or in an f shell in our tests, it told rightly whether a magnet has a net moment or is an antiferromagnet in 4 of 7, gave moments to 7 of 18 that have no magnetic order, and made weak magnets' moments several times too large. Its competing phases and elements may have used any of our builds. Put on one zero, their energies agreed within 0.13 meV per atom in nine of ten, but about one magnetic run in fifty ended in another state."}, "notes": ["The moments are spins alone, and a site's is that within a sphere whose radius is about 0.4 of its atom's shortest bond."], "caution": "Some of these results are doubtful; see the notes after them.", "values": {"magnetic_order": "antiferromagnetic", "kind_of_order_is_decided_in_this_method": true, "net_moment_μB_per_formula_unit": 0.0, "site_moments_μB": {"Mg": [0.04, -0.04], "Al": [0.31, -0.31]}}, "structure": {"cell": {"a": 6.01, "c": 23.424}, "sites": [["Ba", "4e", 0, 0, 0.2497], ["Ba", "8g", 0, 0.5, 0.0896], ["Mg", "2a", 0, 0, 0], ["Al", "2b", 0, 0, 0.5]], "relaxed_in": "r²SCAN", "starting_structure": "a calculated one from the Alexandria database"}, "ground_state": {"method": "r²SCAN", "program": "dft", "energy_above_hull_meV_per_atom": 24}, "notes_on_the_results": {"notes": ["By their coarse meshes of k-points, the list's energies can be several meV off.", "Spins are parallel out to 12.02 Å, and opposed in all of the Al–Al pairs at 12.46 Å and in none at 13.44 Å. The spins form alternating (001) layers, 11.7 Å apart. DFT often gives a metal weak moments that the real one lacks, so this one's may not be real.", "This is the lowest state found from five collinear starts. The list's distances and energies, per Al, are from rougher runs with fewer k-points, on the structure relaxed from parallel spins. With the two compared states relaxed and with the full k-points, this state lies 120 meV per Al below parallel spins."]}}